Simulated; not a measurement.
{"formula": "CaSnSiO5", "space_group": "C2/c", "property": "relaxed structure and ground state", "method": {"name": "LAK", "program": "VASP 6.6.1", "in_general": "The crystal is relaxed with density functional theory in VASP, a plane-wave PAW code, using LAK, a meta-GGA functional, with spin. DFT starts from a learned potential's guess (PET-MAD or PET-OMat) where that lies near the starting structure, and from the starting structure too where the guess goes far. A few collinear magnetic orders are tried wherever a moment survives, and the relaxation keeps the starting symmetry unless such an order lowers it. All this is at 0 K, for perfectly ordered crystals, without zero-point energy, spin–orbit coupling, a Hubbard U or long-range dispersion forces. VASP gives the energies, forces and stresses, and our own optimiser moves the atoms and the cell, with the stress corrected for the finite cutoff."}, "values": {"volume_Å3_per_atom": 12.43, "density_g_per_cm3": 4.45, "formation_energy_eV_per_atom": -2.77, "band_gap_eV": 4.35, "least_direct_gap_eV": 4.41, "magnetic_order": "none"}, "structure": {"cell": {"a": 6.74, "b": 8.936, "c": 7.21, "beta": 113.6}, "sites": [["Ca", "4e", 0, 0.3364, 0.25], ["Sn", "4a", 0, 0, 0], ["Si", "4e", 0, 0.6804, 0.25], ["O", "4e", 0, 0.0872, 0.25], ["O", "8f", 0.1077, 0.2143, 0.628], ["O", "8f", 0.1747, 0.434, 0.9107]], "relaxed_in": "LAK", "starting_structure": "a measured one from the Crystallography Open Database", "before_relaxation": {"space_group": "C2/c", "cell": {"a": 6.668, "b": 8.89, "c": 7.152, "beta": 113.36}, "sites": [["Ca", "4e", 0, 0.3372, 0.25], ["Sn", "4a", 0, 0, 0], ["Si", "4e", 0, 0.6815, 0.25], ["O", "4e", 0, 0.087, 0.25], ["O", "8f", 0.112, 0.2116, 0.63], ["O", "8f", 0.176, 0.4321, 0.9147]]}}, "measured": ["Measured at an unlisted temperature: a = 6.668 Å, b = 8.890 Å, c = 7.152 Å and β = 113.36° (Rath et al., American Mineralogist 88, 293, 2003; COD 9002892). The relaxed volume is 2.2% larger. In the measured cell, the relaxed fractional coordinates put every atom within 0.04 Å of its measured place."], "notes_on_the_results": {"notes": ["Relaxed CaSnSiO₅: space group C2/c, 16 atoms in the primitive cell, 12.43 Å³ per atom, 4.45 g/cm³", "Neighbours: Ca has 7 O at 2.23 to 2.75 Å [2 more O at 3.23 Å]. Sn has 6 O (2 at 1.96, 2 at 2.11 and 2 at 2.12 Å) [SnO₆ octahedron, angles 85 to 95°]. Si has 4 O at 1.64 Å [SiO₄ tetrahedron, angles 103 to 113°]. O1 has 2 Sn at 1.96 Å (133° apart) and 1 Ca at 2.23 Å. O2 has 1 Si at 1.64 Å, 1 Sn at 2.12 Å (Si–O–Sn 127°) and 2 Ca at 2.47 and 2.75 Å. O3 has 1 Si at 1.64 Å, 1 Sn at 2.11 Å (Si–O–Sn 139°) and 1 Ca at 2.42 Å. The shortest Ca–Si distance is 3.07 Å, Sn–Si 3.38 Å, Ca–Sn 3.45 Å and Sn–Sn 3.60 Å.", "Formation energy: −2.770 eV per atom, from fcc Ca (space group Fm-3m), grey Sn (space group Fd-3m), Si (space group Fd-3m) and O₂ molecules.", "Magnetism: no moments survive from a start with parallel spins.", "Band gap (LAK): 4.35 eV, indirect, from the zone-boundary point k = (0.5, 0.5, 0) to Γ. The least direct gap is 4.41 eV, at Γ. Here k is in the reciprocal axes of the conventional cell."]}, "run_times": {"this_calculation": ["VASP, LAK single point (16 atoms, 24 k-points, spin-polarised, light settings): 3.5 min on 4 vCPUs (AMD EPYC).", "VASP, LAK single point (16 atoms, 96 k-points): 2.2 min on 16 vCPUs (AMD EPYC).", "The learned potential PET-OMat, finite-difference Hessian to precondition DFT's relaxation (16 atoms): 9 s on 4 vCPUs (AMD EPYC).", "VASP, LAK relaxation (16 atoms, 24 k-points, 3 steps): 2.3 min on 16 vCPUs (AMD EPYC).", "VASP, LAK single point with band energies (16 atoms, 48 k-points, bands at 121 k-points): 9.7 min on 16 vCPUs (AMD EPYC).", "Together these used 4.0 vCPU-hours."]}}